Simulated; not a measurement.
{"formula": "Hg2GaCl", "space_group": "P2_1/m", "property": "Bader charges", "method": {"name": "r²SCAN+rVV10, with Bader's analysis of the density", "program": "our DFT code", "known_error": "In our tests on over 100 crystals, our DFT code's and VASP's mean charges of an element differed by 0.01 e in the median, and by about 0.3 e at most, in perchlorates, where our DFT code's match a calculation with all the electrons."}, "notes": ["A Bader charge is not an oxidation state: in a salt it's usually smaller, and in an alloy it also counts how the atoms share the space.", "Our own script averages the atoms' charges, and gives any maximum of the density on a bond between two like atoms of a non-metal or metalloid to those atoms.", "Electrons between the atoms, as in an electride, count as an atom's unless the density has a maximum there.", "The values leave out spin–orbit coupling."], "caution": "The crystal's structure or ground state is in some doubt; see the notes after the results.", "values": {"mean_charges_e": {"Hg": -0.01, "Ga": 0.71, "Cl": -0.7}, "mean_basin_volumes_Å3": {"Hg": 26.5, "Ga": 20.1, "Cl": 27.4}}, "structure": {"cell": {"a": 4.477, "b": 4.009, "c": 11.261, "beta": 95.77}, "sites": [["Hg", "2e", 0.1282, 0.25, 0.1338], ["Hg", "2e", 0.3694, 0.25, 0.8769], ["Ga", "2e", 0.7264, 0.25, 0.6412], ["Cl", "2e", 0.7167, 0.25, 0.4104]], "relaxed_in": "r²SCAN+rVV10", "starting_structure": "a calculated one from the Alexandria database"}, "ground_state": {"method": "r²SCAN+rVV10", "program": "our DFT code", "energy_above_hull_meV_per_atom": 111, "magnetic_order": "none"}, "notes_on_the_results": {"notes": ["The remaining notes are on the crystal's structure and ground state.", "The crystal's relaxation moved far from the starting structure."]}, "run_times": {"this_property": ["Our DFT code, r²SCAN+rVV10 single point with Bader charges (8 atoms, 432 k-points): 22 s on 16 vCPUs (Intel Xeon)."]}}